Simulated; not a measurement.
{"formula": "Ti6Bi2N", "space_group": "P-3m1", "property": "a calculation that gave no result", "of": {"calculation": "magnetocrystalline anisotropy", "settings": {"functional": "r2SCAN", "self-consistent": false}}, "method": {"name": "magnetocrystalline anisotropy, for the crystal as relaxed in r²SCAN", "program": "dft"}, "caution": "The crystal's structure or ground state is in some doubt; see the notes after the results.", "structure": {"cell": {"a": 5.979, "c": 4.877}, "sites": [["Ti", "6i", 0.1587, 0.8413, 0.2614], ["Bi", "2d", "1/3", "2/3", 0.7584], ["N", "1a", 0, 0, 0]], "relaxed_in": "r²SCAN", "starting_structure": "a calculated one from the Alexandria database"}, "ground_state": {"method": "r²SCAN", "program": "dft", "energy_above_hull_meV_per_atom": 64, "magnetic_order": "antiferromagnetic", "kind_of_order_is_decided_in_this_method": false}, "notes_on_the_results": {"notes": ["The anisotropy is not settled, since the spins' response to spin–orbit coupling could not be solved.", "The remaining notes are on the crystal's structure and ground state.", "The magnetic order is undecided, since the lowest states are too close to rank with confidence. DFT often gives a metal weak moments that the real one lacks, so this one's may not be real.", "In its magnetic order, a distortion strains the crystal by up to 0.3%, which is averaged out in the structure that is given."]}, "run_times": {"this_calculation": ["r²SCAN single point with force-theorem magnetic anisotropy, stopped by an error (9 atoms, 384 k-points, spin-polarised): 2.0 min on 16 vCPUs (AMD EPYC)."]}}